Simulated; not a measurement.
{"formula": "Cu2InGaS4", "space_group": "I-4", "property": "point defect", "of": {"defect": "Ga vacancy"}, "method": {"name": "HSE06 supercell at one k-point, with the atoms held where r²SCAN left them after a search in PBEsol, and corrected for its size", "program": "VASP 6.6.1, with our DFT code for the band gap and the permittivities, and pydefect 0.10.1 for the correction", "known_error": "This sort of defect wasn't checked systematically, but donors' levels deeper than 0.1 eV were 0.3 eV from measured ones on average, and anion vacancies' 0.5 eV."}, "notes": ["Charges from +1 to −3 were calculated, in a supercell of 48 atoms whose images lie 10.1 Å apart. There, at one mean-value k-point, away from Γ, VASP relaxed 24 defect structures with PBEsol, and then, with r²SCAN, the best at each charge that the defect held. A relaxation stops, often at its first step in the second functional, once it is predicted to gain under 4 meV more in the first or 8 meV in the second, and that gain is counted. One that runs out of steps may have up to 50 meV left. The size correction (after Kumagai and Oba) uses a static permittivity of 10.3 to 10.9 by axis.", "VASP then ran HSE06 on six of the defect's structures and on the perfect cell, with the atoms held. Those are the states that were stable in r²SCAN or might become so, and the hybrid hasn't tested any other charge. The valence-band top is the perfect cell's highest level, moved by r²SCAN's step from its k-point to the true top, and the gap of 1.7 eV is HSE06's by our DFT code.", "At a charge of −1 or above, the vacancy's holes can bond the anions around it in many ways. So further starting structures brought those anions together, or moved one towards the empty site. The most promising new structures, if any, were also relaxed in r²SCAN, and count where it finds them clearly lower. A still lower one isn't ruled out.", "Each charge's spin was chosen at a k-point that splits degenerate levels, and in PBEsol unless another came close there, so a higher one may be the true one.", "The remaining notes are on the crystal's structure and ground state.", "r²SCAN puts Cu's and Ag's filled d levels too high, so such a compound's gap is typically 0.6 to 1.1 eV too narrow, and can close."], "values": {"host_band_gap_eV": 1.67, "stable_charges": [0, -1, -2, -3], "transition_levels": [{"charges": "0/-1", "above_valence_band_eV": 0.48, "below_conduction_band_eV": 1.19}, {"charges": "-1/-2", "above_valence_band_eV": 0.76, "below_conduction_band_eV": 0.91}, {"charges": "-2/-3", "above_valence_band_eV": 1.27, "below_conduction_band_eV": 0.4}]}, "structure": {"cell": {"a": 5.416, "c": 10.839}, "sites": [["Cu", "2a", 0, 0, 0], ["Cu", "2c", 0, 0.5, 0.25], ["In", "2b", 0, 0, 0.5], ["Ga", "2d", 0, 0.5, 0.75], ["S", "8g", 0.2342, 0.2363, 0.8685]], "relaxed_in": "r²SCAN", "starting_structure": "a calculated one from the Open Quantum Materials Database"}, "ground_state": {"method": "r²SCAN", "program": "our DFT code", "energy_above_hull_meV_per_atom": 4, "magnetic_order": "none"}, "notes_on_the_results": {"notes": ["As the Fermi level rises through the gap, the defect's charge goes from 0 to −1, then −2, then −3. (0/−1) lies 0.48 eV above the valence-band top and 1.19 eV below the conduction-band bottom. (−1/−2) lies 0.76 eV above the valence-band top and 0.91 eV below the conduction-band bottom. (−2/−3) lies 1.27 eV above the valence-band top and 0.40 eV below the conduction-band bottom. No positive state was found to be stable in the gap (though the crossing (+1/0) lies only 0.26 eV inside the valence band).", "Counting from the valence-band top, the study from r²SCAN's energies, in the same gap, has (0/−1) not settled; (−1/−2) at 1.13 eV; (−2/−3) at 1.63 eV. Not all of that study's levels are settled.", "At a charge of −3, its 4 nearest S (at first 2.30 Å away) move about 0.05 Å inwards. At a charge of −2, with one unpaired electron and 61% of the atoms' spin on two S and three Cu, its 4 nearest S (at first 2.30 Å away) move about 0.05 Å inwards. At a charge of −1, with two unpaired electrons, its 4 nearest S (at first 2.30 Å away) move by under 0.05 Å on average. At a charge of 0, with three unpaired electrons, its 4 nearest S (at first 2.30 Å away) move by under 0.05 Å on average."]}, "run_times": {"this_property": ["Our DFT code, r²SCAN single point (8 atoms, 75 k-points): 11 s on 4 vCPUs (AMD EPYC).", "Our DFT code, HSE06 single point (8 atoms, 5×5×5 k-mesh): 37 s on 16 vCPUs (AMD EPYC).", "Our DFT code, r²SCAN single point with band energies (8 atoms, 128 k-points, bands at 4 k-points): 14 s on 4 vCPUs (AMD EPYC).", "Our DFT code, r²SCAN DFPT Γ-point phonons, permittivity and Born charges with their ground state (8 atoms, 245 k-points, further k-points of its own for the field's response): 67 s on 16 vCPUs (AMD EPYC).", "pydefect, finite-size charge corrections, 35 runs: 2 to 5 s each on 4 vCPUs, summing to 96 s.", "Its runs, timed or not, include those on the perfect crystal, and the semilocal search for the defect's structures."]}}